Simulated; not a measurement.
{"material": "amorphous Mg₀.₆Y₀.₄O₁.₂ on GaN", "family": "amorphous insulators on GaN and silicon carbide", "design": {"channel": "GaN", "host": "Mg", "guest": "Y", "share": 0.4, "nitrogen": 0}, "what": "one cell of amorphous Mg₀.₆Y₀.₄O₁.₂", "formula": "Mg30Y20O60", "method": "Quenched from the melt with the learned potential PET-MAD, which also gave the vibrations, and relaxed with its cell in r²SCAN (our DFT code). The gap with vibrations is from one snapshot, so its difference from the gap at rest is noisy. A gap is at Γ. It passes over one filled level for every 20 anions, and up to as many empty ones that are spread over fewer than ten atoms. The optical permittivity is from r²SCAN in VASP.", "check_against_measurements": {"summary": "Barriers for holes were compared with 18 photoemission values from three groups, mostly of simple oxides on GaN. A change of insulator within one group's values was 0.63 eV off, against 1.03 eV for predicting no change, but among the metal oxides alone it was hardly better than predicting no change. Barriers for electrons failed the same check (1.6 eV off, no better than no change), and oxynitrides, the interface's own dipole and the other properties are unchecked.", "properties": {"barrier for holes": {"bar": "missed, with an error in a change of 0.63 eV, where 0.5 was allowed and predicting no change gives 1.03", "least_change_taken_as_resolved": "0.65 eV"}}, "failed": {"barrier for electrons": "an error in a change of 1.63 eV, against a bar of 0.50 and 1.60 for predicting no change"}}, "caveats": ["The hybrid's gaps of these glasses can miss those of real films by about 2 eV either way. Silica's is 9.9 eV against a measured 8.9 (Afanas'ev and Stesmans, 2000), and MgO's barriers on GaN are 2.3 eV for holes and 0.1 for electrons, against a measured 1.2 and 2.8 (Supardan and colleagues, 2019)."], "caution": "Some of these results are doubtful; see the notes after them.", "quench_ps": 13.8, "partly_crystallised": false, "density_g_cm3": 3.931, "optical_permittivity_zz": 3.333, "gap_ev": {"r2scan": 3.677, "hse06": 4.612, "dielectric_dependent_pbe0": 5.795, "dielectric_dependent_pbe0_with_vibrations": 5.487}, "cations": {"Mg": {"anions_around": 4.267, "median_bond_angstrom": 1.997}, "Y": {"anions_around": 6.1, "median_bond_angstrom": 2.284}}, "largest_force_left_ev_angstrom": 0.042, "structure_from_learned_potential": {"lattice_angstrom": [[11.334, 0.0, 0.0], [0.0, 11.334, 0.0], [0.0, 0.0, 11.334]], "sites_fractional": [["O", 0.6804, 0.4679, 0.3913], ["Mg", 0.9364, 0.2755, 0.2898], ["O", 0.6163, 0.2174, 0.4339], ["O", 0.1754, 0.7283, 0.092], ["Mg", 0.7196, 0.3437, 0.5084], ["O", 0.697, 0.5982, 0.8793], ["Mg", 0.1279, 0.4665, 0.1562], ["O", 0.8733, 0.2791, 0.4567], ["O", 0.9476, 0.4445, 0.723], ["Mg", 0.2404, 0.1789, 0.3499], ["O", 0.8998, 0.693, 0.1805], ["Y", 0.7773, 0.7047, 0.0238], ["O", 0.4689, 0.49, 0.8393], ["Y", 0.4797, 0.6187, 0.6916], ["O", 0.0531, 0.9332, 0.1179], ["O", 0.0088, 0.4393, 0.2778], ["O", 0.2228, 0.0628, 0.2261], ["Mg", 0.177, 0.1924, 0.0891], ["Mg", 0.6468, 0.3196, 0.2961], ["O", 0.9374, 0.6985, 0.6816], ["Y", 0.7158, 0.3648, 0.0454], ["Mg", 0.5615, 0.0425, 0.7273], ["Mg", 0.6402, 0.6445, 0.4298], ["Y", 0.3124, 0.6664, 0.4524], ["Mg", 0.7326, 0.0657, 0.1575], ["O", 0.9465, 0.7665, 0.9409], ["O", 0.3694, 0.068, 0.4342], ["O", 0.1121, 0.4111, 0.5361], ["Mg", 0.8127, 0.286, 0.7622], ["Mg", 0.0507, 0.0334, 0.2593], ["O", 0.9197, 0.0442, 0.8955], ["O", 0.1841, 0.9418, 0.8621], ["Y", 0.8146, 0.8415, 0.2919], ["O", 0.255, 0.3455, 0.133], ["O", 0.0843, 0.1208, 0.4207], ["Y", 0.1966, 0.0171, 0.5544], ["O", 0.2013, 0.4259, 0.7791], ["Y", 0.2315, 0.9246, 0.0571], ["O", 0.3769, 0.7509, 0.614], ["Mg", 0.5192, 0.6201, 0.9468], ["O", 0.4179, 0.5584, 0.0844], ["Mg", 0.9248, 0.9238, 0.0169], ["Mg", 0.0955, 0.665, 0.958], ["O", 0.0997, 0.2254, 0.9248], ["O", 0.4191, 0.2691, 0.9077], ["Y", 0.3869, 0.4256, 0.2547], ["O", 0.6499, 0.6764, 0.6073], ["Mg", 0.3042, 0.8181, 0.7694], ["Mg", 0.3294, 0.9543, 0.3069], ["O", 0.7939, 0.3313, 0.2078], ["O", 0.1154, 0.6479, 0.4952], ["O", 0.5835, 0.7545, 0.0522], ["O", 0.004, 0.8725, 0.3402], ["Mg", 0.1112, 0.5035, 0.397], ["Y", 0.6309, 0.0192, 0.4009], ["O", 0.5374, 0.3237, 0.163], ["O", 0.5632, 0.0384, 0.2077], ["O", 0.8003, 0.9135, 0.5048], ["O", 0.3568, 0.517, 0.5806], ["O", 0.7028, 0.4001, 0.6712], ["O", 0.8238, 0.6743, 0.4094], ["O", 0.4314, 0.2276, 0.6525], ["Y", 0.7886, 0.5727, 0.7164], ["Mg", 0.5581, 0.6224, 0.1806], ["Y", 0.5436, 0.3206, 0.7669], ["O", 0.0102, 0.1816, 0.1641], ["Mg", 0.4538, 0.2072, 0.4831], ["Mg", 0.0503, 0.7777, 0.1978], ["Mg", 0.0385, 0.3868, 0.8752], ["O", 0.4435, 0.742, 0.8457], ["O", 0.6227, 0.8177, 0.3259], ["O", 0.6725, 0.1763, 0.7702], ["Y", 0.8355, 0.5291, 0.2776], ["O", 0.3395, 0.9739, 0.6852], ["O", 0.4932, 0.0246, 0.8919], ["Mg", 0.0413, 0.1322, 0.7863], ["Y", 0.023, 0.8501, 0.786], ["Mg", 0.5443, 0.8691, 0.1776], ["Y", 0.4889, 0.1511, 0.0536], ["O", 0.2794, 0.8582, 0.4373], ["O", 0.6979, 0.1618, 0.022], ["O", 0.7055, 0.5491, 0.129], ["Y", 0.3094, 0.1071, 0.8253], ["O", 0.7767, 0.9046, 0.101], ["O", 0.3346, 0.3115, 0.407], ["O", 0.8663, 0.329, 0.9261], ["O", 0.3057, 0.0972, 0.0199], ["O", 0.5707, 0.9635, 0.5737], ["Mg", 0.3164, 0.6773, 0.1681], ["Mg", 0.5539, 0.8614, 0.9003], ["Mg", 0.6931, 0.8511, 0.6296], ["Y", 0.3098, 0.4276, 0.9442], ["O", 0.4715, 0.6084, 0.3297], ["O", 0.1077, 0.4988, 0.9901], ["O", 0.1599, 0.7095, 0.7973], ["O", 0.8067, 0.0526, 0.3147], ["O", 0.1811, 0.1669, 0.6807], ["O", 0.2327, 0.5585, 0.2807], ["Mg", 0.7426, 0.059, 0.8784], ["Mg", 0.4143, 0.9046, 0.5482], ["O", 0.9235, 0.1876, 0.673], ["O", 0.373, 0.8452, 0.1798], ["Mg", 0.9446, 0.1919, 0.0045], ["Y", 0.2712, 0.3445, 0.6139], ["Mg", 0.9785, 0.3264, 0.5863], ["Y", 0.9666, 0.7758, 0.5043], ["Y", 0.9084, 0.0803, 0.5048], ["Y", 0.1011, 0.5658, 0.6756], ["O", 0.0289, 0.9409, 0.612], ["O", 0.6851, 0.9121, 0.7951]]}, "structure_after_r2scan": {"lattice_angstrom": [[11.354, -0.076, 0.028], [-0.076, 11.289, -0.201], [0.028, -0.201, 11.43]], "sites_fractional": [["O", 0.6869, 0.4638, 0.3937], ["Mg", 0.9342, 0.276, 0.2902], ["O", 0.616, 0.2185, 0.4294], ["O", 0.174, 0.7284, 0.091], ["Mg", 0.722, 0.3412, 0.5071], ["O", 0.6939, 0.5969, 0.8777], ["Mg", 0.1265, 0.4688, 0.1564], ["O", 0.8751, 0.2742, 0.4575], ["O", 0.9462, 0.445, 0.7247], ["Mg", 0.2423, 0.1764, 0.3537], ["O", 0.8999, 0.6902, 0.1786], ["Y", 0.7764, 0.702, 0.0255], ["O", 0.4594, 0.4915, 0.8347], ["Y", 0.4753, 0.6203, 0.6902], ["O", 0.053, 0.9315, 0.1171], ["O", 0.0082, 0.4402, 0.278], ["O", 0.2252, 0.0587, 0.2287], ["Mg", 0.1765, 0.1949, 0.0909], ["Mg", 0.6457, 0.3189, 0.2951], ["O", 0.9397, 0.698, 0.6771], ["Y", 0.7152, 0.3587, 0.047], ["Mg", 0.5615, 0.0386, 0.7325], ["Mg", 0.6419, 0.6339, 0.434], ["Y", 0.312, 0.6686, 0.4534], ["Mg", 0.7343, 0.063, 0.1588], ["O", 0.9445, 0.7627, 0.9378], ["O", 0.3704, 0.0701, 0.4365], ["O", 0.1103, 0.4062, 0.5334], ["Mg", 0.8124, 0.2901, 0.7624], ["Mg", 0.0529, 0.033, 0.2597], ["O", 0.9228, 0.0401, 0.8943], ["O", 0.1872, 0.9401, 0.8652], ["Y", 0.8142, 0.8409, 0.2939], ["O", 0.2536, 0.35, 0.1296], ["O", 0.0888, 0.1182, 0.4243], ["Y", 0.1975, 0.017, 0.5559], ["O", 0.196, 0.4245, 0.7803], ["Y", 0.2331, 0.9242, 0.0592], ["O", 0.3872, 0.7572, 0.6114], ["Mg", 0.5159, 0.6202, 0.9454], ["O", 0.4172, 0.56, 0.0845], ["Mg", 0.9251, 0.9229, 0.0166], ["Mg", 0.0946, 0.6634, 0.9559], ["O", 0.1022, 0.2248, 0.9247], ["O", 0.4204, 0.2682, 0.9077], ["Y", 0.3875, 0.4266, 0.2514], ["O", 0.6498, 0.6735, 0.6086], ["Mg", 0.3071, 0.8218, 0.7686], ["Mg", 0.3284, 0.9519, 0.3098], ["O", 0.7939, 0.3289, 0.207], ["O", 0.1151, 0.6474, 0.494], ["O", 0.584, 0.755, 0.0497], ["O", 0.0048, 0.8736, 0.341], ["Mg", 0.1141, 0.4993, 0.3975], ["Y", 0.6305, 0.0209, 0.3994], ["O", 0.5377, 0.3224, 0.1622], ["O", 0.5638, 0.0422, 0.2061], ["O", 0.8022, 0.9116, 0.5036], ["O", 0.3332, 0.5278, 0.5878], ["O", 0.7041, 0.399, 0.6704], ["O", 0.821, 0.6758, 0.407], ["O", 0.4335, 0.2453, 0.6443], ["Y", 0.7885, 0.5752, 0.7164], ["Mg", 0.5567, 0.6279, 0.1828], ["Y", 0.5439, 0.3245, 0.7686], ["O", 0.0118, 0.1805, 0.1651], ["Mg", 0.4546, 0.2152, 0.4785], ["Mg", 0.0483, 0.7787, 0.1956], ["Mg", 0.0386, 0.3863, 0.8736], ["O", 0.443, 0.7422, 0.8448], ["O", 0.6211, 0.8232, 0.3185], ["O", 0.6702, 0.1789, 0.7778], ["Y", 0.836, 0.5292, 0.2743], ["O", 0.3416, 0.979, 0.6864], ["O", 0.489, 0.02, 0.8942], ["Mg", 0.0387, 0.1314, 0.7831], ["Y", 0.0243, 0.8479, 0.7868], ["Mg", 0.5437, 0.8724, 0.1744], ["Y", 0.49, 0.1491, 0.0522], ["O", 0.2789, 0.8589, 0.4404], ["O", 0.7024, 0.1558, 0.0242], ["O", 0.7022, 0.5478, 0.1305], ["Y", 0.3037, 0.1074, 0.8318], ["O", 0.7798, 0.9013, 0.1023], ["O", 0.3363, 0.3147, 0.4017], ["O", 0.8675, 0.3257, 0.9278], ["O", 0.305, 0.0993, 0.0244], ["O", 0.5739, 0.9681, 0.5729], ["Mg", 0.3117, 0.6769, 0.1659], ["Mg", 0.5568, 0.8604, 0.8998], ["Mg", 0.6917, 0.8515, 0.6247], ["Y", 0.3057, 0.4257, 0.9438], ["O", 0.4773, 0.6029, 0.3355], ["O", 0.1068, 0.4984, 0.9921], ["O", 0.1615, 0.7091, 0.7968], ["O", 0.8068, 0.0508, 0.316], ["O", 0.1816, 0.1673, 0.6843], ["O", 0.2341, 0.5605, 0.2806], ["Mg", 0.7473, 0.0613, 0.8757], ["Mg", 0.4164, 0.9108, 0.5481], ["O", 0.9217, 0.187, 0.6738], ["O", 0.3733, 0.8431, 0.1809], ["Mg", 0.9477, 0.1921, 0.005], ["Y", 0.2675, 0.3448, 0.6166], ["Mg", 0.9765, 0.3256, 0.5881], ["Y", 0.9669, 0.7747, 0.5029], ["Y", 0.9114, 0.0777, 0.503], ["Y", 0.105, 0.5658, 0.672], ["O", 0.0308, 0.9405, 0.6161], ["O", 0.6833, 0.9138, 0.7916]]}, "notes_on_the_results": {"known_limit": "Against 12 measured cases on GaN and SiC, ten of this method's conduction edges were within about 0.8 eV, as often high as low. MgO's was about 3 eV too low, and that of an oxide of Al and Ti 1.5 eV too high. So a change in the barrier for electrons between insulators was no better than predicting none. "}, "run_times": ["r²SCAN and HSE06 on the channel's crystal in our DFT code (4 atoms): 11 s on 16 vCPUs (Intel Xeon).", "melt, quench and vibrations of the glass with PET-MAD, 6 runs (110 atoms): 3,032 to 3,095 s each on 4 vCPUs (AMD EPYC).", "r²SCAN relaxation of the glass in our DFT code, 6 runs (110 atoms): 83 to 278 s each on 16 vCPUs (AMD EPYC, Intel Xeon).", "levels of the glass in our DFT code, once with HSE06 and twice with dielectric-dependent PBE0, 6 runs (110 atoms): 227 to 669 s each on 16 vCPUs (AMD EPYC, Intel Xeon).", "melt and quench of the insulator on the channel with PET-MAD, 10 runs (298 atoms): 686 to 2,311 s each on 16 vCPUs (AMD EPYC, Intel Xeon).", "r²SCAN relaxation of the stack in our DFT code, 10 runs (388 atoms): 307 to 519 s each on 16 vCPUs (AMD EPYC, Intel Xeon)."]}